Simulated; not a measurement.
{"formula": "K3CeU2S6", "space_group": "C2/m", "property": "magnetic ground state among collinear orders", "method": {"name": "r²SCAN+rVV10", "program": "dft", "known_error": "On compounds of Ce, Yb and the actinides in our tests, it told rightly whether a magnet has a net moment or is an antiferromagnet in 29 of 41, and gave moments to 30 of 43 that have no magnetic order. Its competing phases and elements may have used any of our builds. Put on one zero, their energies agreed within 0.13 meV per atom in nine of ten, but about one magnetic run in fifty ended in another state."}, "notes": ["The moments are spins alone, and a site's is that within a sphere whose radius is about 0.4 of its atom's shortest bond.", "The values with spin–orbit coupling rest on a further run, with no atom moved and the spins started along c. All the others leave it out. A small change in Ce's spin doesn't show that the coupling matters little.", "r²SCAN leaves the 4f electron of trivalent Ce at the Fermi level, which can make an insulator a metal. A partly filled 4f shell has several states in r²SCAN, and a calculation can end in one that is up to 0.1 eV per atom above the lowest.", "A partly filled 5f shell has several states in r²SCAN, and a calculation can end in one that is up to 0.1 eV per atom above the lowest, with another gap and another ranking of the magnetic orders.", "The moments on uranium are the spins alone, without the orbital moment, which opposes the spin and is usually as large or larger. The real moments on uranium, and their order, may be quite different, or they may vanish.", "r²SCAN puts the filled 5f levels of uranium too high and the empty ones too low, so the real gap may be much wider than r²SCAN's.", "With spin–orbit coupling a gap in r²SCAN+rVV10 is usually too narrow, so it needn't be nearer the real one than the gap without.", "The moment on Ce is the spin alone, without the orbital moment, which opposes the spin and is usually larger."], "caution": "Some of these results are doubtful; see the notes after them.", "values": {"magnetic_order": "ferromagnetic", "kind_of_order_is_decided_in_this_method": false, "net_moment_μB_per_formula_unit": 7.0, "magnetisation_T": 0.25, "site_moments_μB": {"Ce": 1.08, "U": 2.54}, "with_spin_orbit": {"sizes_of_spin_moments_μB": {"Ce": 1.08, "U": 2.4}, "net_spin_moment_μB_per_formula_unit": 6.76}, "without_it_on_the_same_k_points": {"sizes_of_spin_moments_μB": {"Ce": 1.08, "U": 2.54}, "net_spin_moment_μB_per_formula_unit": 7.0}, "list_of_orders_from_another_structure_or_filling": [{"order": "spins opposed in 2/3 of the U–U pairs at 4.15 Å, none of the Ce–Ce pairs at 7.69 Å and 1/3 of the Ce–U pairs at 4.15 Å", "energy_meV_per_magnetic_atom": -37}, {"order": "spins opposed in 2/3 of the U–U pairs at 4.15 Å, none of the Ce–Ce pairs at 7.69 Å and 2/3 of the Ce–U pairs at 4.15 Å", "energy_meV_per_magnetic_atom": -34}, {"order": "spins opposed in 2/3 of the U–U pairs at 4.15 Å, all of the Ce–Ce pairs at 7.69 Å and 2/3 of the Ce–U pairs at 4.15 Å", "energy_meV_per_magnetic_atom": -34}, {"order": "parallel spins", "energy_meV_per_magnetic_atom": 0}, {"order": "spins opposed in all of the U–U pairs at 4.15 Å, none of the Ce–Ce pairs at 7.69 Å and half of the Ce–U pairs at 4.15 Å", "energy_meV_per_magnetic_atom": 44}]}, "structure": {"cell": {"a": 7.201, "b": 12.472, "c": 7.675, "beta": 108.22}, "sites": [["K", "2a", 0, 0, 0], ["K", "4g", 0, 0.3348, 0], ["Ce", "2d", 0, 0.5, 0.5], ["U", "4h", 0, 0.1668, 0.5], ["S", "4i", 0.2315, 0, 0.7095], ["S", "8j", 0.2392, 0.3308, 0.71]], "relaxed_in": "r²SCAN+rVV10", "starting_structure": "a calculated one from the Alexandria database"}, "ground_state": {"method": "r²SCAN+rVV10", "program": "dft", "energy_above_hull_meV_per_atom": 0}, "notes_on_the_results": {"notes": ["By their coarse meshes of k-points, the list's energies can be several meV off.", "The runs in the list of orders had another structure, spin state or filling of the orbitals than the ground state, so their energies don't measure the coupling of its spins.", "The magnetic order is undecided, since an order that lay near or below parallel spins in rougher runs has no final run on this structure. The values are for the lowest that has one.", "This is the lowest state found from 15 collinear starts. The list's distances and energies, per Ce or U atom, are from rougher runs with fewer k-points, on the structure to which parallel spins first relaxed. With the two compared states relaxed and with the full k-points, the best other state lies 22 meV per Ce or U atom higher. The list leaves out further states, from −30 up.", "Parallel spins gain 41 meV per Ce or U atom by a distortion that changes the crystal's symmetry, to which an opposed order led. Much of that gain may come from another filling of the f orbitals, and not from the atoms' moves.", "Another order, which lay 6.9 meV per Ce or U atom below parallel spins in the rougher runs, has no final run on this state's structure. So their lead may be smaller."]}}